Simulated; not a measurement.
{"formula": "Li5SiP3", "space_group": "Cc", "property": "effective masses", "method": {"name": "r²SCAN without spin–orbit coupling or phonons, as the bare bands' conductivity masses, averaged over each edge's carriers at 300 K", "program": "The DFT code and BoltzTraP2 26.3.1", "known_error": "In our tests against HSE06 with spin–orbit coupling, r²SCAN's mean masses were 8% off for the electrons of 12 semiconductors and 13% off for the holes of nine, which were mostly too light."}, "notes": ["A carrier's mass is the harmonic mean over directions.", "The distance to the next band is the least at one k-point, among the states within 0.1 eV of the edge.", "Coordinates of k are in the reciprocal axes of the conventional cell.", "The remaining notes are on the crystal's structure and ground state.", "The gap in r²SCAN is typically 20 to 30% too narrow, by our tests."], "values": {"electron_mass_mₑ": 1.4, "electron_masses_by_direction_mₑ": {"at 4° from the normal to the ab plane": 0.97, "along b": 1.3, "at 4° from a": 3.0}, "electron_density_of_states_mass_mₑ": 3.8, "effective_density_of_conduction_states_at_300_K_per_cm3": 1.9e+20, "conduction_bottom_at": "near k = (0.68, 0.34, 0.09)", "distance_to_the_next_conduction_band_eV": 0.36, "hole_mass_mₑ": 1.7, "hole_masses_by_direction_mₑ": {"along b": 0.95, "at 10° from c": 2.0, "at 10° from the normal to the bc plane": 4.6}, "hole_density_of_states_mass_mₑ": 3.7, "effective_density_of_valence_states_at_300_K_per_cm3": 1.8e+20, "valence_top_at": "near k = (0.92, 0.4, 0.02)", "distance_to_the_next_valence_band_eV": 0.16}, "structure": {"cell": {"a": 12.791, "b": 5.922, "c": 8.636, "beta": 109.54}, "sites": [["Li", "4a", 0, 0.2115, 0], ["Li", "4a", 0.154, 0.2377, 0.355], ["Li", "4a", 0.1757, 0.2658, 0.8642], ["Li", "4a", 0.3238, 0.2359, 0.194], ["Li", "4a", 0.3392, 0.2605, 0.6928], ["Si", "4a", 0.4989, 0.1714, 0.0795], ["P", "4a", 0.156, 0.4893, 0.6019], ["P", "4a", 0.3424, 0.0095, 0.9482], ["P", "4a", 0.4985, 0.4593, 0.2326]], "relaxed_in": "r²SCAN", "starting_structure": "a calculated one from the Materials Project"}, "ground_state": {"method": "r²SCAN", "program": "dft", "energy_above_hull_meV_per_atom": 33, "magnetic_order": "none"}, "notes_on_the_results": {"notes": ["The remaining notes are on the crystal's structure and ground state.", "The crystal lies 33 meV per atom above another structure of this formula, one from OQMD in space group P2_1/c."]}, "run_times": {"this_property": ["r²SCAN single point with band energies, 5 runs (18 atoms, 30 k-points): from 6 s (bands at 57 k-points) to 40 s (bands at 320 k-points) on 16 vCPUs, summing to 1.7 min.", "r²SCAN single point with band energies (18 atoms, 30 k-points, bands at 2 k-points): 16 s on 4 vCPUs (Intel Xeon).", "BoltzTraP2, band interpolation and Boltzmann transport (18 atoms, 5 bands, 553 irreducible k-points): 5 s on 4 vCPUs (Intel Xeon).", "Together these used 28 vCPU-minutes."]}}